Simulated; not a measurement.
{"formula": "PbNi(SeO3)2", "space_group": "Pnma", "property": "magnetic ground state among collinear orders", "method": {"name": "r²SCAN+U (U = 2.4 eV on Ni)", "program": "dft", "known_error": "On oxides and halides with a U in our tests, it told rightly whether a magnet has a net moment or is an antiferromagnet in 158 of 184, missed measured ordered moments by 0.3 μB on average, and gave an order to 10 of 11 that really have none. Its competing phases and elements may have used any of our builds. Put on one zero, their energies agreed within 0.13 meV per atom in nine of ten, but about one magnetic run in fifty ended in another state."}, "notes": ["The moments are spins alone, and a site's is that within a sphere whose radius is about 0.4 of its atom's shortest bond.", "A label such as O2 counts that element's sites, in the structure's order.", "The values with spin–orbit coupling rest on a further run, with no atom moved and the spins started along c. All the others leave it out.", "In our tests on oxides of divalent Mn or Ni, the gap in r²SCAN with a U was mostly too narrow, by up to 1.8 eV.", "With spin–orbit coupling a gap in r²SCAN+U is usually too narrow, so it needn't be nearer the real one than the gap without."], "caution": "Some of these results are doubtful; see the notes after them.", "structure": {"cell": {"a": 12.779, "b": 5.463, "c": 7.89}, "sites": [["Pb", "4c", 0.1227, 0.25, -0.0026], ["Ni", "4c", 0.4028, 0.25, 0.7989], ["Se", "4c", 0.2074, 0.25, 0.5045], ["Se", "4c", 0.4294, 0.25, 0.2021], ["O", "4c", 0.3388, 0.25, 0.5552], ["O", "4c", 0.4877, 0.25, 0.0145], ["O", "8d", 0.0078, 0.5099, 0.8056], ["O", "8d", 0.2084, 0.0069, 0.3687]], "relaxed_in": "r²SCAN+U (U = 2.4 eV on Ni)", "starting_structure": "a measured one from the Crystallography Open Database"}, "values": {"magnetic_order": "antiferromagnetic", "kind_of_order_is_decided_in_this_method": true, "net_moment_μB_per_formula_unit": 0.0, "site_moments_μB": {"Ni": [1.71, -1.71], "O2": [0.03, -0.03]}, "with_spin_orbit": {"sizes_of_spin_moments_μB": {"Ni": 1.71}}, "without_it_on_the_same_k_points": {"sizes_of_spin_moments_μB": {"Ni": 1.71}}, "list_of_orders": [{"order": "the ground state's order (spins opposed in none of the Ni–Ni pairs at 4.87 Å, none at 5.99 Å, all at 6.19 Å and all at 6.44 Å)", "energy_meV_per_magnetic_atom": -4.8}, {"order": "spins opposed in all of the Ni–Ni pairs at 4.87 Å, all at 5.99 Å, all at 6.19 Å and none at 6.44 Å", "energy_meV_per_magnetic_atom": -4.2}, {"order": "spins opposed in half of the Ni–Ni pairs at 4.87 Å, half at 5.99 Å, half at 6.19 Å and none at 6.44 Å", "energy_meV_per_magnetic_atom": -3.9}, {"order": "spins opposed in half of the Ni–Ni pairs at 4.87 Å, half at 5.99 Å, half at 6.19 Å and half at 6.44 Å", "energy_meV_per_magnetic_atom": -3.9}, {"order": "parallel spins", "energy_meV_per_magnetic_atom": 0}]}, "ground_state": {"method": "r²SCAN+U", "program": "dft", "energy_above_hull_meV_per_atom": 0}, "notes_on_the_results": {"notes": ["By their coarse meshes of k-points, the list's energies can be several meV off.", "Spins are parallel out to 5.99 Å, and opposed in all of the Ni–Ni pairs at 6.19 Å and in all at 6.44 Å. The spins form (100) layers 2.5 to 3.9 Å apart, two up and two down.", "This is the lowest state found from 11 collinear starts. The list's distances and energies, per Ni, are from rougher runs with fewer k-points, on the structure relaxed from parallel spins. With the full k-points, and relaxed only where that promised a gain, this state lies 4.8 meV per Ni below parallel spins. Relaxing this order promised next to no gain, so its structure is the one to which the parallel start relaxed. The list leaves out further states, from −3.9 up.", "The ground state's band edges weren't searched for again with spin–orbit coupling, so its gap with that may be too wide."]}}